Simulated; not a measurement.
{"stack_from_the_bottom_up": "Ir(111) | about 12 B atoms per nm² | Ir(111)", "subject": "The electrical resistance and the adhesion of a join that holds foreign atoms, such as an etch, a precursor or the air leaves, as at the floor of a via in a chip's wiring.", "series": ["Conductors on both sides of about 12 B atoms per nm² (what changes is the conductor)", "B between two crystals of Ir(111) (what changes is its amount)", "About 12 foreign atoms per nm² between two crystals of Ir(111) (what changes is their element)"], "method": {"structure": "Plane-wave PAW r²SCAN in our DFT code, at 0 K, with a smooth cutoff centred on 570 eV and no spin–orbit coupling. The slab has 97 atoms and 58 Å², with vacuum beyond it and a dipole correction. Its crystals share one plane lattice, at which each bulk was relaxed along the normal. Each lead's outer planes keep that bulk's spacing, and the upper ones move as one block. The rest was relaxed with 12 k-points in the plane and 0.2 eV of Gaussian smearing, without spin.", "search": "The learned potentials PET-MAD-XS and PET-MAD proposed forms, in 900 relaxations and short anneals. Those varied each crystal's translation and twin, the foreign atoms' places, and the number of each lead's atoms at its face (by whole formula units), which come from or go to its bulk. 4 of 4 independent searches ended within 0.01 J/m² of PET-MAD's lowest. r²SCAN relaxed 13 forms, and the lowest that kept both leads' crystals whole is given. The faces, their orientation and the repeat were chosen, and the foreign atoms were kept at the join and from forming a gas's molecules, so their loss wasn't tried.", "resistance": "Landauer transmission at zero bias between two semi-infinite perfect crystals, from plane-wave PAW DFT in our DFT code, in r²SCAN, PBEsol, LAK (the meta-GGA of Lebeda, Aschebrock and Kümmel) and PBEsol+SOC (with spin–orbit coupling), all on one structure. The junction's potential comes from a slab of 187 atoms, with about 15 Å or more of each crystal, k-points that span 38 Å or more, a Gaussian smearing of 0.1 eV and no search for lower electronic states. Each crystal's potential comes from a bulk run of its own. The plane waves fade out smoothly around 570 eV in r²SCAN, 330 eV in PBEsol, 570 eV in LAK and 330 eV in PBEsol+SOC. The conductance per area, G, is averaged over the electrons' energies at 300 K, with the atoms at rest, and is summed over 490 inequivalent k-points in r²SCAN, which the program refined. With G₁ and G₂ the perfect crystals' ballistic conductances, the specific resistance is 1/G − (1/G₁ + 1/G₂)/2, a formula that takes the arriving electrons' directions to be randomised. 1 fΩ m² is 10⁻¹⁵ Ω m².", "adhesion": "The work of separation is the least that was found for a cut at the join, with the foreign atoms free to take any place on either face, so a fast crack may need more. The leads' atoms only relax after each such move, though that can rebuild a face. None comes from or goes to the bulk on parting, so the faces keep any vacancies of the join. The potentials relaxed 704 partings, and r²SCAN their best 5. Those came from two independent searches, whose works agreed within 0.01 J/m². They tried other places for the foreign atoms only in cuts that ran among them or within about a plane of the nearest, though then from any depth, and only relaxed the other cuts. Since that had left out the weakest of their cuts, two more searches tried other places there too, in 630 partings. r²SCAN relaxed 6 of those, and none was over 0.01 J/m² lower. Each half keeps the stack's plane lattice, and was shaken and relaxed by r²SCAN, with no other search for reconstructions. The energies are single points with 28 k-points and 0.15 eV of smearing, extrapolated to none, each with a search for lower electronic states, which tries other magnetic orders in r²SCAN only. PBEsol and RPBE use r²SCAN's structures, scaled evenly to their own mean volume of the two leads."}, "checks_and_errors": {"resistance": "This method missed its lab check. On sharp joins of 27 pairs of elemental metals, the main method differed from the resistances measured in cold, mostly sputtered multilayers by a factor of 1.8 on average, with 16 too high, and several off by over threefold. A magnet counted by a quarter of the sum of its two spins' resistances. Without the 4 pairs that mix most in those samples the mean factor was 1.6. Where two pairs' measurements differ by over 75%, it ordered them rightly 83% of the time. Through a layer of h-BN it was many orders of magnitude under the one measurement, whose transferred sheet may not have been in clean contact. We found no usable measurement for a conducting liner, a residue or a compound's join. As a second code, SIESTA with TBtrans repeated 88 of our smaller junctions in PBEsol, on the same structures and by the same formula. Of those, 53 had a liner or residue, and 81 were drawn at random. It gave no result on 2 more. It hadn't finished 2 more. Our DFT code's whole resistance differed from SIESTA's by a median 1.9%, and by at most 17%.", "adhesion": "Works of adhesion missed our lab check, on 12 similar pairs, nearly all with Cu. Clean cells at 0 K differed from the measurements, most of which were made hot, by 99% of their size on average (10 too high).", "our_tests_of_these_stacks": "In 12 stacks, longer leads with refined k-points moved the resistance by under 4%, but by 9% through graphene. In eight, denser k-points moved the work by under 1%. The structure is far less sure. Nearly tied forms have differed twofold in resistance. In ten such joins a repeat of 1.6 to 2 times the area, with nearly the same amount, changed the resistance by a median 11% and by up to 33%. It changed the work by a median 11% and by up to 43%, except that the weakest join's doubled. Those changes include any misses of the searches. In 12 drawn at random, a search of twice the effort from another seed ended over 0.01 J/m² lower twice and higher twice, by up to 0.09 J/m² (about 4% of a typical work). ", "limits": "A join with foreign atoms is in the lowest form that was found with the conductors' faces free to rearrange, and not as a process would leave it. Leads of one conductor are aligned or twinned, so their clean join has no ordinary grain boundary and little or no resistance, whereas two conductors' has its own. The repeat is too small for wide islands. Semilocal functionals can make an oxide or a halide conduct too well."}, "layers_in_r²SCAN": {"lower Ir": {"crystal": "fcc", "surface_cells": 9, "principal_strains_in_the_plane_percent": [0.0, 0.0], "strain_along_the_normal_percent": 0.0}, "B": {"atoms": {"B": 7}, "atoms_per_nm2": 12.1, "range_of_their_heights_A": 0.0}, "upper Ir": {"crystal": "fcc", "surface_cells": 9, "principal_strains_in_the_plane_percent": [0.0, 0.0], "strain_along_the_normal_percent": 0.0, "least_angle_between_its_closest_rows_and_those_of_the_crystal_below_deg": 0, "orientation": "the lower lead's, turned by 180° about the normal"}, "the_conductor's_atoms_at_the_join_beyond_two_perfect_faces": 0}, "resistance": {"by_method": {"r²SCAN": {"specific_resistance_fOhm_m2": 0.969, "conductance_per_fOhm_m2": 0.6673, "perfect_crystal's_ballistic_conductance_per_fOhm_m2": 1.89, "percent_of_channels_reflected": 64.7, "program's_estimate_of_the_k_sum's_error_in_the_conductance_percent": 1.0}, "PBEsol": {"specific_resistance_fOhm_m2": 0.853, "conductance_per_fOhm_m2": 0.7271, "perfect_crystal's_ballistic_conductance_per_fOhm_m2": 1.91, "percent_of_channels_reflected": 62.0, "program's_estimate_of_the_k_sum's_error_in_the_conductance_percent": 1.0}, "LAK": {"specific_resistance_fOhm_m2": 1.07, "conductance_per_fOhm_m2": 0.6215, "perfect_crystal's_ballistic_conductance_per_fOhm_m2": 1.86, "percent_of_channels_reflected": 66.5, "program's_estimate_of_the_k_sum's_error_in_the_conductance_percent": 1.0}, "PBEsol+SOC": {"specific_resistance_fOhm_m2": 0.898, "conductance_per_fOhm_m2": 0.6894, "perfect_crystal's_ballistic_conductance_per_fOhm_m2": 1.81, "percent_of_channels_reflected": 61.9, "change_in_the_resistance_on_every_other_k_point_percent": -2.0}}, "range_across_methods_as_percent_of_their_mean": 23.0, "what_it_adds_to_a_via_of_10_by_10_nm_in_r²SCAN_ohm": 9.69}, "adhesion": {"the weakest cut": {"work_of_separation_J_m2": {"r²SCAN": 4.54, "PBEsol": 4.89, "RPBE": 3.72}, "B_atoms_on_each_half": {"lower": 0, "upper": 7}, "outer_layers_of_each_relaxed_half_ending_at_its_face": {"lower": "9 Ir / 9 Ir", "upper": "9 Ir / 7 B / 9 Ir"}, "work_functions_of_the_parted_faces_in_r²SCAN_eV": {"lower half": 5.54, "upper half": 5.16}}}, "other_low_forms": [{"r²SCAN_energy_over_the_given_form_J_m2": 0.012, "r²SCAN_specific_resistance_fOhm_m2": 0.98}, {"upper_lead's_orientation": "turned by 180° about the normal from the given form's", "r²SCAN_energy_over_the_given_form_J_m2": 0.039, "r²SCAN_specific_resistance_fOhm_m2": 0.855}], "with_copper_for_comparison": {"Cu(111) | about 12 B atoms per nm² | Cu(111)": {"specific_resistance_fOhm_m2": {"r²SCAN": 0.468, "PBEsol": 0.457, "LAK": 0.488}, "work_of_separation_J_m2": {"r²SCAN": 2.4, "PBEsol": 2.64, "RPBE": 1.69}}}, "bonds_and_charges_in_r²SCAN": {"B": {"its_atoms": {"B": {"atoms": 7, "mean_bader_charge_e": 0.4}}, "their_neighbours": {"B-B": {"shortest_A": 2.61}, "B-Ir": {"shortest_A": 2.13, "within_2.7_A": {"for_each_atom": 6.0, "mean_A": 2.15}}}, "the_leads'_atoms_that_it_touches_beyond_that_range": {"Ir": {"atoms": 18, "mean_bader_charge_e": -0.15}}}, "the leads' deeper relaxed planes": {"lower Ir": {"Ir": {"atoms": 18, "mean_bader_charge_e": 0.0}}, "upper Ir": {"Ir": {"atoms": 18, "mean_bader_charge_e": 0.0}}}, "net_bader_charge_e_per_nm2": {"B": 4.8}}, "notes": ["From the bottom up, the repeat's layers of atoms around the B are 9 Ir / 9 Ir / 7 B / 9 Ir / 9 Ir, with 2.3, 1.5, 1.5 and 2.3 Å between their mean heights. The plane there that the fewest bonds between the leads' atoms cross has 22% as many as in the lower crystal, counting a bond as fading from 2.8 to 3.13 Å."], "structure": {"about": "The relaxed slab. Its first 18 atoms and its next 18 are perfect crystal, which the lower and the upper lead continue.", "cell_A": [[8.1564, 0.0, 0.0], [-4.0782, 7.0637, 0.0], [0.0, 0.0, 34.0]], "atoms_A": [["Ir", 2.719, 3.139, 8.72], ["Ir", 1.359, 5.494, 8.72], ["Ir", 4.078, 0.785, 8.72], ["Ir", 5.438, 3.139, 8.72], ["Ir", 4.078, 5.494, 8.72], ["Ir", 6.797, 0.785, 8.72], ["Ir", 0.0, 3.139, 8.72], ["Ir", -1.359, 5.494, 8.72], ["Ir", 1.359, 0.785, 8.72], ["Ir", 1.359, 3.924, 6.5], ["Ir", 0.0, 6.279, 6.5], ["Ir", 2.719, 1.57, 6.5], ["Ir", 4.078, 3.924, 6.5], ["Ir", 2.719, 6.279, 6.5], ["Ir", 5.438, 1.57, 6.5], ["Ir", -1.359, 3.924, 6.5], ["Ir", -2.719, 6.279, 6.5], ["Ir", 0.0, 1.57, 6.5], ["Ir", 2.719, 3.139, 25.028], ["Ir", 4.078, 0.785, 25.028], ["Ir", 1.359, 5.494, 25.028], ["Ir", 0.0, 3.139, 25.028], ["Ir", 1.359, 0.785, 25.028], ["Ir", -1.36, 5.494, 25.028], ["Ir", 5.437, 3.139, 25.028], ["Ir", 6.797, 0.785, 25.028], ["Ir", 4.078, 5.494, 25.028], ["Ir", 1.359, 3.924, 27.248], ["Ir", 2.719, 1.569, 27.248], ["Ir", 0.0, 6.278, 27.248], ["Ir", -1.36, 3.924, 27.248], ["Ir", 0.0, 1.569, 27.248], ["Ir", -2.719, 6.278, 27.248], ["Ir", 4.078, 3.924, 27.248], ["Ir", 5.437, 1.569, 27.248], ["Ir", 2.719, 6.278, 27.248], ["Ir", 6.828, 0.803, 15.419], ["Ir", 5.41, 3.151, 15.413], ["Ir", 4.075, 5.464, 15.413], ["Ir", 1.324, 0.802, 15.419], ["Ir", -0.003, 3.1, 15.419], ["Ir", -1.372, 5.487, 15.423], ["Ir", 4.076, 0.794, 15.422], ["Ir", 2.741, 3.152, 15.414], ["Ir", 1.366, 5.487, 15.422], ["Ir", 5.436, 1.568, 13.121], ["Ir", 4.075, 3.922, 13.137], ["Ir", 2.717, 6.278, 13.121], ["Ir", -0.003, 1.568, 13.141], ["Ir", -1.361, 3.921, 13.121], ["Ir", -2.723, 6.279, 13.121], ["Ir", 2.714, 1.567, 13.121], ["Ir", 1.355, 3.922, 13.121], ["Ir", -0.003, 6.277, 13.124], ["Ir", 4.077, 2.352, 10.922], ["Ir", 2.716, 4.709, 10.922], ["Ir", 5.436, -0.001, 10.924], ["Ir", -1.361, 2.353, 10.917], ["Ir", -2.72, 4.708, 10.922], ["Ir", -0.002, 0.0, 10.917], ["Ir", 1.358, 2.354, 10.917], ["Ir", -0.002, 4.708, 10.924], ["Ir", 2.716, -0.001, 10.924], ["Ir", 6.828, 0.803, 18.33], ["Ir", 4.075, 5.464, 18.335], ["Ir", 5.41, 3.151, 18.335], ["Ir", 4.076, 0.794, 18.326], ["Ir", 1.366, 5.487, 18.326], ["Ir", 2.741, 3.152, 18.335], ["Ir", 1.324, 0.802, 18.329], ["Ir", -1.372, 5.486, 18.325], ["Ir", -0.003, 3.1, 18.329], ["Ir", 5.436, 1.568, 20.627], ["Ir", 2.717, 6.278, 20.627], ["Ir", 4.075, 3.922, 20.612], ["Ir", 2.714, 1.567, 20.627], ["Ir", -0.003, 6.277, 20.624], ["Ir", 1.355, 3.921, 20.627], ["Ir", -0.003, 1.568, 20.607], ["Ir", -2.723, 6.278, 20.627], ["Ir", -1.362, 3.921, 20.627], ["Ir", 4.077, 2.352, 22.826], ["Ir", 5.436, -0.001, 22.824], ["Ir", 2.716, 4.709, 22.826], ["Ir", 1.358, 2.353, 22.831], ["Ir", 2.716, -0.001, 22.824], ["Ir", -0.002, 4.707, 22.824], ["Ir", -1.361, 2.353, 22.831], ["Ir", -0.002, -0.001, 22.831], ["Ir", -2.721, 4.708, 22.826], ["B", 2.768, 6.302, 16.874], ["B", -2.776, 6.301, 16.874], ["B", 2.668, 1.602, 16.874], ["B", 1.362, 3.864, 16.874], ["B", -1.369, 3.863, 16.874], ["B", -0.004, 6.277, 16.874], ["B", 5.483, 1.6, 16.874]]}, "run_times": ["r²SCAN relaxation of a bulk crystal, in our DFT code (1 atoms): 6 s on 8 vCPUs (AMD EPYC).", "r²SCAN relaxation of the bulk crystals on their common plane lattice, in our DFT code (1 atoms): 10 s on 8 vCPUs (AMD EPYC).", "search for the stack's forms with the learned potentials PET-MAD-XS and PET-MAD, 4 runs (97 atoms): 970 to 1,874 s each on 16 vCPUs (AMD EPYC).", "r²SCAN relaxation of the stack, in our DFT code, 13 runs (96 to 97 atoms): 222 to 870 s each on 16 vCPUs (AMD EPYC, Intel Xeon).", "r²SCAN single point of a strained bulk crystal, in our DFT code (1 atoms): 11 s on 8 vCPUs (AMD EPYC).", "r²SCAN single point, in our DFT code, in which at least one calculation stopped for want of memory, 3 runs: 1,489 to 2,534 s each on 16 vCPUs (Intel Xeon).", "r²SCAN single point, in our DFT code, 3 runs (97 atoms): 80 to 110 s each on one H100.", "search for the weakest cut with the learned potentials PET-MAD-XS and PET-MAD, 4 runs (97 atoms): 156 to 252 s each on 16 vCPUs (AMD EPYC, Intel Xeon).", "r²SCAN relaxation of one of the parted halves, in our DFT code, 22 runs (36 to 61 atoms): 59 to 275 s each on 16 vCPUs (AMD EPYC, AMD EPYC 9R45, Intel Xeon).", "r²SCAN single point, in our DFT code, 2 runs (36 to 61 atoms): 564 to 1,767 s each on 16 vCPUs (AMD EPYC).", "PBEsol relaxation of a bulk crystal, in our DFT code (1 atoms): 5 s on 8 vCPUs (AMD EPYC).", "PBEsol single point, in our DFT code, 3 runs (36 to 97 atoms): 240 to 1,462 s each on 16 vCPUs (AMD EPYC, Intel Xeon).", "RPBE relaxation of a bulk crystal, in our DFT code (1 atoms): 5 s on 8 vCPUs (AMD EPYC).", "RPBE single point, in our DFT code, 2 runs (36 to 61 atoms): 267 to 756 s each on 16 vCPUs (AMD EPYC, Intel Xeon).", "RPBE single point, in our DFT code, in which at least one calculation stopped for want of memory: 299 s on 16 vCPUs (Intel Xeon).", "RPBE single point, in our DFT code (97 atoms): 34 s on one H100.", "r²SCAN transmission in our DFT code, 6 runs (187 atoms): 107 to 339 s each on one H100.", "PBEsol transmission in our DFT code, 2 runs (187 atoms): 81 to 314 s each on one H100.", "LAK transmission in our DFT code, 2 runs (187 atoms): 108 to 278 s each on one H100.", "PBEsol+SOC transmission in our DFT code (187 atoms): 444 s on one H100."]}